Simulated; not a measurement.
{"formula": "Y3MgCu2AgIn2", "space_group": "Amm2", "property": "electric field gradients and quadrupole couplings", "method": {"name": "r²SCAN", "program": "dft", "known_error": "In our tests on 74 crystals, 83 quadrupole couplings of various elements lay typically 10% from the measured ones, and within 25% four times in five, though small ones can be far off."}, "notes": ["The gradients are for atoms at rest. Vzz is the tensor's principal value of largest size. A coupling is the size of eQVzz/h, for the isotope's tabulated quadrupole moment Q (Stone, IAEA, INDC(NDS)-0833, 2021). A site's number counts its element's sites in the structure's order.", "Spin–orbit coupling is left out, which can move the gradients at and beside In. In our tests it moved some heavy elements' by next to nothing, and Bi's in Bi₂Se₃ by over half.", "At Y1, Y2, Mg, Ag and In, a coarser mesh of k-points may change the gradient by up to a quarter, or by 0.04 × 10²¹ V/m² where it is small."], "caution": "Some of these results are doubtful; see the notes after them.", "values": {"sites": {"Y1": {"Vzz_1e21_V_per_m2": -3.06, "asymmetry": 0.74}, "Y2": {"Vzz_1e21_V_per_m2": -1.81, "asymmetry": 0.97}, "Mg": {"Vzz_1e21_V_per_m2": 0.24, "asymmetry": 0.79, "isotope": "25Mg", "quadrupole_coupling_size_MHz": 1.16, "highest_NQR_line_MHz": 0.316}, "Cu": {"Vzz_1e21_V_per_m2": 3.16, "asymmetry": 0.39, "Vzz_axis": "along a", "isotope": "63Cu", "quadrupole_coupling_size_MHz": 16.8, "highest_NQR_line_MHz": 8.62}, "Ag": {"Vzz_1e21_V_per_m2": 2.09, "asymmetry": 0.65}, "In": {"Vzz_1e21_V_per_m2": -7.69, "asymmetry": 0.01, "isotope": "115In", "quadrupole_coupling_size_MHz": 144, "highest_NQR_line_MHz": 23.9}}}, "structure": {"cell": {"a": 4.057, "b": 12.989, "c": 7.471}, "sites": [["Y", "2a", 0, 0, 0], ["Y", "4d", 0, 0.2084, 0.3791], ["Mg", "2b", 0.5, 0, 0.3341], ["Cu", "4e", 0.5, 0.1653, 0.0855], ["Ag", "2a", 0, 0, 0.5804], ["In", "4e", 0.5, 0.1308, 0.7139]], "relaxed_in": "r²SCAN", "starting_structure": "a calculated one from the Open Quantum Materials Database"}, "ground_state": {"method": "r²SCAN", "program": "dft", "energy_above_hull_meV_per_atom": 37, "magnetic_order": "none"}, "notes_on_the_results": {"notes": ["By Löwdin's projections, Cu's d orbitals hold 9.71 electrons, and dxy + dx²−y² − (dxz + dyz)/2 − dz² is +0.01, with z along the axis of Vzz. These counts move charge from anions to cations, so they compare only between sites with like neighbours, and to about 0.03 electron. A positive imbalance makes Vzz more positive, but uneven p orbitals, which aren't counted, often outweigh it.", "Where the asymmetry is near 1, Vzz's sign and axis say little."]}, "run_times": {"this_property": ["r²SCAN single point with electric field gradients, 2 runs (9 atoms): 23 s (1,040 k-points) and 45 s (2,112 k-points) on 16 vCPUs (AMD EPYC).", "r²SCAN single point (9 atoms, 480 k-points): 63 s on 4 vCPUs (AMD EPYC).", "Together these used 22 vCPU-minutes."]}}